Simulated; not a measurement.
{"material": "amorphous Ni₇₁P₂₃Si₆", "nominal_atomic_percent": {"Ni": 71.0, "P": 23.0, "Si": 6.0}, "how_its_cells_were_made": "The learned potential PET-MAD-S 1.6 cooled 6 melts of about 100 atoms (starting temperature 1500 to 1800 K) at 17 to 20 K/ps, with its pressure corrected to DFT's, to 45% of their starting temperature, and then to 300 K in a few ps. VASP, in r²SCAN at one k-point, with collinear spin from a ferromagnetic start, then relaxed each glass's atoms and volume at 0 K. So fast a quench leaves more disorder than a real glass has, and the composition may really crystallise or unmix.", "cell": "Number 3 of 6. One cell's values scatter about the glass's.", "atoms_in_the_cell": {"Ni": 69, "P": 22, "Si": 6}, "structure": {"method": "A learned potential's quench, relaxed in r²SCAN by VASP.", "cubic_cell_side_angstrom": 10.243, "positions_angstrom": {"Ni": [[9.41, 8.64, 4.62], [3.24, 9.4, 0.89], [6.58, 4.19, 2.86], [8.19, 2.68, 8.7], [7.82, 5.13, 0.91], [5.35, 5.69, 1.31], [8.08, 0.32, 5.25], [3.92, 0.38, 8.82], [6.45, 4.22, 9.37], [1.79, 1.8, 5.52], [0.64, 7.44, 8.58], [0.92, 7.1, 0.9], [5.18, 10.05, 2.24], [1.58, 0.91, 0.03], [4.4, 5.44, 9.12], [0.08, 3.83, 8.14], [9.47, 8.9, 0.02], [0.45, 9.95, 8.2], [7.44, 2.69, 4.59], [1.86, 1.84, 7.93], [6.75, 6.24, 7.69], [7.31, 9.07, 3.28], [1.71, 5.27, 9.49], [1.66, 9.28, 5.3], [0.94, 9.44, 1.76], [3.89, 4.25, 2.87], [4.93, 9.8, 6.47], [10.03, 2.6, 4.22], [7.24, 8.49, 9.28], [1.51, 4.92, 1.96], [9.57, 5.92, 2.44], [7.16, 1.46, 2.35], [0.67, 3.23, 0.19], [2.86, 4.25, 5.12], [8.97, 1.32, 0.49], [1.21, 7.49, 3.41], [8.74, 6.45, 9.29], [5.18, 2.19, 3.51], [1.08, 5.75, 6.88], [4.6, 5.44, 6.59], [5.17, 2.99, 1.1], [2.69, 4.09, 7.56], [3.02, 7.36, 9.82], [3.38, 2.82, 9.59], [1.56, 0.85, 3.35], [9.32, 0.38, 2.86], [5.94, 1.68, 7.95], [4.91, 7.78, 8.06], [5.23, 8.16, 0.45], [9.78, 1.7, 6.67], [2.57, 8.68, 7.72], [7.02, 5.53, 5.35], [3.71, 0.44, 4.57], [4.89, 6.13, 4.06], [7.58, 7.54, 1.22], [7.2, 8.62, 6.64], [9.03, 4.13, 5.99], [2.6, 2.52, 1.66], [9.03, 6.71, 6.67], [3.46, 7.16, 2.11], [8.13, 0.25, 8.11], [8.97, 3.34, 2.12], [6.56, 3.75, 6.87], [2.88, 7.05, 5.54], [4.89, 8.56, 4.32], [6.18, 0.85, 0.03], [4.2, 2.41, 6.18], [7.41, 6.54, 3.3], [0.54, 5.19, 4.46]], "P": [[8.32, 4.79, 7.93], [6.4, 6.47, 9.82], [9.02, 8.44, 7.97], [1.51, 8.96, 9.89], [5.89, 9.8, 8.39], [2.92, 6.46, 7.8], [0.58, 7.3, 5.5], [3.08, 2.41, 3.82], [5.67, 7.64, 2.52], [10.15, 1.69, 8.91], [7.62, 1.88, 6.6], [8.55, 4.63, 3.89], [2.6, 5.83, 3.65], [4.73, 3.51, 8.04], [0.93, 3.64, 6.12], [4.05, 1.12, 0.69], [0.41, 1.92, 1.92], [10.04, 5.24, 0.4], [7.32, 2.92, 0.67], [5.66, 7.25, 5.9], [0.01, 0.43, 4.9], [2.91, 0.34, 6.74]], "Si": [[7.63, 9.79, 1.14], [5.39, 3.98, 4.84], [3.36, 4.65, 0.72], [6.02, 0.37, 4.45], [2.85, 9.16, 3.13], [9.41, 8.2, 2.38]]}}, "density": {"method": "The volume that VASP's r²SCAN gave after the learned potential's quench.", "known_error": "Against 31 measured amorphous metals it was 3% high on average, and its root-mean-square error in a change was 9%.", "g_per_cm3": 7.57}}